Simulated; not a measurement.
{"formula": "Ca3SbP", "space_group": "R3c", "property": "spin–orbit splittings at the band edges", "method": {"name": "r²SCAN with spin–orbit coupling", "program": "dft", "known_error": "In our tests on 11 semiconductors with no atom heavier than tellurium, r²SCAN's split-off energies were typically 5% under the measured ones (in Carrier and Wei, arXiv:cond-mat/0403409), while its gaps are usually too narrow, and its spin splittings have had only one test against measurement (Sakano et al., arXiv:1205.3005)."}, "notes": ["The bands, and so the gap, were made self-consistent with spin–orbit coupling, with no atom moved.", "Coordinates of k are in the reciprocal axes of the conventional cell.", "The remaining notes are on the crystal's structure and ground state.", "The gap in r²SCAN+rVV10 is typically 20 to 30% too narrow, by our tests."], "caution": "Some of these results are doubtful; see the notes after them.", "structure": {"cell": {"a": 7.636, "c": 18.436}, "sites": [["Ca", "18b", 0.0178, 0.415, 0], ["Sb", "6a", 0, 0, 0.4725], ["P", "6a", 0, 0, 0.2391]], "relaxed_in": "r²SCAN+rVV10", "starting_structure": "a calculated one from the Alexandria database"}, "values": {"r²SCAN_gap_without_the_coupling_eV": 1.81, "r²SCAN_gap_with_the_coupling_eV": 1.76, "valence_top_at": "near k = (0.06, 0, 0)", "conduction_bottom_at": "near k = (0.08, 0, 0.08)", "valence_spin_splitting_meV": 31, "valence_spin_splitting_coefficient_α_eV_Å": 0.31, "conduction_spin_splitting_meV": 1}, "ground_state": {"method": "r²SCAN+rVV10", "program": "dft", "energy_above_hull_meV_per_atom": 39, "magnetic_order": "none"}, "notes_on_the_results": {"notes": ["Without the coupling, the valence edge at Γ has three levels within 400 meV. With it, the second pair of levels there lies 331 meV lower than the first, and the third 587 meV lower. The closest fit to one threefold level has a split-off energy of 320 meV. That doesn't count as a value, since levels so far apart may be unrelated, and fit by chance.", "Without the coupling, the conduction edge isn't a threefold level that lies clear of the other bands, so it gets no split-off energy.", "Spins at the valence edge: the band's two branches lie 31 meV apart. The edge lies 0.059 Å⁻¹ from Γ, where time reversal makes them meet, and 8.5 meV higher than the band there. Near Γ they part by 2αk, with a linear coefficient α of 0.31 eV Å across [0 0 1] and next to nothing along it. The spins circle round the point at right angles to k, in Rashba's pattern. Their component along any one axis makes up at most 50% of their squared length, with each direction of k weighted by its splitting squared. Rashba's pattern makes up 100% of the spins' squared length, with the same weights.", "Spins at the conduction edge: the band's two branches lie 1.4 meV apart. The edge lies 0.084 Å⁻¹ from Γ, where time reversal makes them meet, and 11 meV lower than the band there. That is more than the splitting, so the edge has been moved by something else, and no linear coefficient describes it.", "The remaining notes are on the crystal's structure and ground state.", "The crystal lies 39 meV per atom above another structure of this formula, one from Alexandria in space group Pnma."]}, "run_times": {"this_property": ["r²SCAN single point, 2 runs (10 atoms): 4 s (3×3×3 k-mesh) and 8 s (5×5×5 k-mesh) on 4 vCPUs (AMD EPYC).", "r²SCAN single point with band energies, 5 runs (10 atoms, 3×3×3 k-mesh): from 6 s (bands at 9 k-points) to 12 s (bands at 32 k-points) on 4 vCPUs (AMD EPYC), summing to 41 s.", "r²SCAN+SOC single point with band energies (10 atoms, 3×3×3 k-mesh, with a search for the band edges over many further k-points): 29 s on 16 vCPUs (AMD EPYC).", "Together these used 11 vCPU-minutes."]}}